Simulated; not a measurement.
{"series": "Wet etching of GeH₂(GeH₃)–GeH₃, with 4 further water molecules", "what_changes": "the etchant", "about": "These values are gathered from the members' own records, and the series may have further members that aren't given here. A pair of members is compared in the methods that have both. The methods disagree on it if two put it in opposite orders, each by more than any stated margin, and it's otherwise too close to tell if one is within that margin. Signs are counted likewise. A percentage is null where the mean size is within the margin. Agreement between methods doesn't show that they're right.", "quantities": [{"quantity": "the free-energy barrier at 25 °C, in kJ/mol, as the largest rise from the separate reactants, their complex or an intermediate", "methods_and_checks": ["Each cluster is a free molecule, whose name gives the bond that breaks after a dash, or as atoms 1 and 2 of its SMILES, and one step's rate isn't a film's etch rate. The functionals' values are def2-TZVPD single points by PySCF 2.15.1, in SMD water unless another continuum is named, on B3LYP-D4's structures, which a learned potential proposed, and with B3LYP-D4's vibrations. Any CCSD(T) is Psi4 1.11's DLPNO, with MP2's correction to the basis limit and ωB97M-V's solvation. The separate reactants are the cluster alone, and the etchant with its waters, each at 1 mol/L but for water, which is pure. Every method's barrier is along the path whose top is the lowest found by ωB97M-V, though it may start from a minimum beside that path, and every method's highest free energy is on that same path, which needn't be the lowest by the other methods. These calculations missed their check against measurements. ωB97M-V's barriers are 13 kJ/mol (17%) off on average for molecules in water, and order 49 of 53 clearly different pairs rightly, but its differences are about as far off as the measured ones are large. Against films' etch rates it's 27 kJ/mol (30%) off for Si, Ge and their compounds, and 44 (54%) too low for metals' oxides. It orders only 24 of 35 clear pairs of films rightly, and wrongly makes nitride faster than silica in dilute HF, and Ge slower than Si in H₂O₂.", {"for": ["OH⁻"], "about": "Water's own path also runs in such a bath, so a barrier above water's doesn't mean that this etchant slows the step."}, {"for": ["H₂O₂, as an oxidant", "HO₂⁻, as an oxidant"], "about": "In our oxidations by peroxides, ωB97M-V is on average 14 kJ/mol (about 12% of the barrier) above CCSD(T) at 100 highest saddles whose O–O is over 1.7 Å, by up to 49, but on average level with it at 292 shorter ones. So a barrier with a long O–O is probably too high, and its choice between two mechanisms with unlike O–O lengths is unreliable."}, {"for": ["H₂O₂, as an oxidant", "HO₂⁻, as an oxidant"], "about": "The products' complex is the lowest oxidised form that was found, which may lie further steps beyond the last saddle."}], "members": [{"member": "water", "note": "Direct.", "ωB97M-V": 171.7, "PBE0-D3(BJ)": 165.8, "r²SCAN-D4": 160.5, "LC-ωPBE-D3(BJ)": 181.0, "ωB97M-V in C-PCM": 187.5}, {"member": "OH⁻", "note": "Direct.", "ωB97M-V": 115.7, "PBE0-D3(BJ)": 109.4, "r²SCAN-D4": 104.1, "LC-ωPBE-D3(BJ)": 124.2, "ωB97M-V in C-PCM": 103.8}, {"member": "HF", "note": "Direct. Its record lists a doubt.", "ωB97M-V": 152.4, "PBE0-D3(BJ)": 158.8, "r²SCAN-D4": 147.5, "LC-ωPBE-D3(BJ)": 163.0, "ωB97M-V in C-PCM": 162.6}, {"member": "F⁻", "note": "Direct.", "ωB97M-V": 171.4, "PBE0-D3(BJ)": 175.4, "r²SCAN-D4": 160.0, "LC-ωPBE-D3(BJ)": 185.5, "ωB97M-V in C-PCM": 157.1}, {"member": "HF₂⁻", "note": "Direct. Its record lists a doubt.", "ωB97M-V": 151.1, "PBE0-D3(BJ)": 154.0, "r²SCAN-D4": 148.2, "LC-ωPBE-D3(BJ)": 170.5, "ωB97M-V in C-PCM": 147.6}, {"member": "H₂O₂, as an oxidant", "note": "Oxidation in one step. Its record lists a doubt.", "ωB97M-V": 166.3, "PBE0-D3(BJ)": 155.7, "LC-ωPBE-D3(BJ)": 189.1, "ωB97M-V in C-PCM": 168.3}, {"member": "HO₂⁻, as an oxidant", "note": "Oxidation in one step.", "ωB97M-V": 142.3, "PBE0-D3(BJ)": 126.8, "r²SCAN-D4": 97.0, "LC-ωPBE-D3(BJ)": 172.4, "ωB97M-V in C-PCM": 129.0}]}, {"quantity": "the path's highest free energy above the separate reactants at 25 °C, in kJ/mol", "methods_and_checks": ["Each cluster is a free molecule, whose name gives the bond that breaks after a dash, or as atoms 1 and 2 of its SMILES, and one step's rate isn't a film's etch rate. The functionals' values are def2-TZVPD single points by PySCF 2.15.1, in SMD water unless another continuum is named, on B3LYP-D4's structures, which a learned potential proposed, and with B3LYP-D4's vibrations. Any CCSD(T) is Psi4 1.11's DLPNO, with MP2's correction to the basis limit and ωB97M-V's solvation. The separate reactants are the cluster alone, and the etchant with its waters, each at 1 mol/L but for water, which is pure. Every method's barrier is along the path whose top is the lowest found by ωB97M-V, though it may start from a minimum beside that path, and every method's highest free energy is on that same path, which needn't be the lowest by the other methods. These calculations missed their check against measurements. ωB97M-V's barriers are 13 kJ/mol (17%) off on average for molecules in water, and order 49 of 53 clearly different pairs rightly, but its differences are about as far off as the measured ones are large. Against films' etch rates it's 27 kJ/mol (30%) off for Si, Ge and their compounds, and 44 (54%) too low for metals' oxides. It orders only 24 of 35 clear pairs of films rightly, and wrongly makes nitride faster than silica in dilute HF, and Ge slower than Si in H₂O₂.", {"for": ["OH⁻"], "about": "Water's own path also runs in such a bath, so a barrier above water's doesn't mean that this etchant slows the step."}, {"for": ["H₂O₂, as an oxidant", "HO₂⁻, as an oxidant"], "about": "In our oxidations by peroxides, ωB97M-V is on average 14 kJ/mol (about 12% of the barrier) above CCSD(T) at 100 highest saddles whose O–O is over 1.7 Å, by up to 49, but on average level with it at 292 shorter ones. So a barrier with a long O–O is probably too high, and its choice between two mechanisms with unlike O–O lengths is unreliable."}, {"for": ["H₂O₂, as an oxidant", "HO₂⁻, as an oxidant"], "about": "The products' complex is the lowest oxidised form that was found, which may lie further steps beyond the last saddle."}], "members": [{"member": "water", "ωB97M-V": 171.7, "PBE0-D3(BJ)": 165.8, "r²SCAN-D4": 160.5, "LC-ωPBE-D3(BJ)": 181.0, "ωB97M-V in C-PCM": 187.5}, {"member": "OH⁻", "ωB97M-V": 115.7, "PBE0-D3(BJ)": 109.4, "r²SCAN-D4": 104.1, "LC-ωPBE-D3(BJ)": 124.2, "ωB97M-V in C-PCM": 103.8}, {"member": "HF", "ωB97M-V": 152.4, "PBE0-D3(BJ)": 158.8, "r²SCAN-D4": 147.5, "LC-ωPBE-D3(BJ)": 163.0, "ωB97M-V in C-PCM": 162.6}, {"member": "F⁻", "ωB97M-V": 171.4, "PBE0-D3(BJ)": 175.4, "r²SCAN-D4": 160.0, "LC-ωPBE-D3(BJ)": 185.5, "ωB97M-V in C-PCM": 157.1}, {"member": "HF₂⁻", "ωB97M-V": 151.1, "PBE0-D3(BJ)": 154.0, "r²SCAN-D4": 148.2, "LC-ωPBE-D3(BJ)": 170.5, "ωB97M-V in C-PCM": 147.6}, {"member": "H₂O₂, as an oxidant", "ωB97M-V": 166.3, "PBE0-D3(BJ)": 155.7, "LC-ωPBE-D3(BJ)": 189.1, "ωB97M-V in C-PCM": 168.3}, {"member": "HO₂⁻, as an oxidant", "ωB97M-V": 142.3, "PBE0-D3(BJ)": 126.8, "r²SCAN-D4": 97.0, "LC-ωPBE-D3(BJ)": 172.4, "ωB97M-V in C-PCM": 129.0}]}, {"quantity": "the free energy of the whole reaction with the neutral reagent, between separate molecules with no explicit water at 25 °C, in kJ/mol", "methods_and_checks": ["Each cluster is a free molecule, whose name gives the bond that breaks after a dash, or as atoms 1 and 2 of its SMILES, and one step's rate isn't a film's etch rate. The functionals' values are def2-TZVPD single points by PySCF 2.15.1, in SMD water unless another continuum is named, on B3LYP-D4's structures, which a learned potential proposed, and with B3LYP-D4's vibrations. Any CCSD(T) is Psi4 1.11's DLPNO, with MP2's correction to the basis limit and ωB97M-V's solvation. The separate reactants are the cluster alone, and the etchant with its waters, each at 1 mol/L but for water, which is pure.", "Against eight measured equilibria, ωB97M-V's net reactions are 28 kJ/mol (109%) too favourable for the four in which HF replaces a borate's OH, and 6 (47%) off on average for the rest.", {"for": ["HF"], "about": "Against the NBS tables (Wagman et al., J. Phys. Chem. Ref. Data 11, Suppl. 2, 1982), ωB97M-V in SMD hydrates a lone HF 14 kJ/mol (43%) too weakly, and a water 4 kJ/mol (16%) too strongly, which by itself makes the side with HF too high."}], "members": [{"member": "water", "ωB97M-V": 8.3, "PBE0-D3(BJ)": 20.3, "r²SCAN-D4": 10.3, "LC-ωPBE-D3(BJ)": 12.8, "CCSD(T)": 15.0, "ωB97M-V in C-PCM": 9.5}, {"member": "HF", "ωB97M-V": -25.9, "PBE0-D3(BJ)": -11.1, "r²SCAN-D4": -23.6, "LC-ωPBE-D3(BJ)": -20.6, "CCSD(T)": -14.6, "ωB97M-V in C-PCM": -20.6}, {"member": "H₂O₂, as an oxidant", "ωB97M-V": -341.5, "PBE0-D3(BJ)": -325.2, "r²SCAN-D4": -334.5, "LC-ωPBE-D3(BJ)": -339.6, "CCSD(T)": -347.4, "ωB97M-V in C-PCM": -335.0}], "agreement": {"margin": 4.0, "all methods": {"on_each_member's_sign": {"agree": 3, "disagree": 0}, "on_each_pair's_order": {"agree": 3, "disagree": 0}}, "PBE0-D3(BJ) against ωB97M-V": {"on_each_member's_sign": {"agree": 3, "disagree": 0}, "on_each_pair's_order": {"agree": 3, "disagree": 0}, "mean_difference": 14.4, "mean_absolute_difference_as_percent_of_the_mean_size": 11.5, "mean_absolute_difference_in_changes_between_members_as_percent_of_their_mean_size": 1.2}, "r²SCAN-D4 against ωB97M-V": {"on_each_member's_sign": {"agree": 3, "disagree": 0}, "on_each_pair's_order": {"agree": 3, "disagree": 0}, "mean_difference": 3.77, "mean_absolute_difference_as_percent_of_the_mean_size": 3.0, "mean_absolute_difference_in_changes_between_members_as_percent_of_their_mean_size": 1.4}, "LC-ωPBE-D3(BJ) against ωB97M-V": {"on_each_member's_sign": {"agree": 3, "disagree": 0}, "on_each_pair's_order": {"agree": 3, "disagree": 0}, "mean_difference": 3.9, "mean_absolute_difference_as_percent_of_the_mean_size": 3.1, "mean_absolute_difference_in_changes_between_members_as_percent_of_their_mean_size": 1.0}, "CCSD(T) against ωB97M-V": {"on_each_member's_sign": {"agree": 3, "disagree": 0}, "on_each_pair's_order": {"agree": 3, "disagree": 0}, "mean_difference": 4.03, "mean_absolute_difference_as_percent_of_the_mean_size": 6.4, "mean_absolute_difference_in_changes_between_members_as_percent_of_their_mean_size": 4.9}, "ωB97M-V in C-PCM against ωB97M-V": {"on_each_member's_sign": {"agree": 3, "disagree": 0}, "on_each_pair's_order": {"agree": 3, "disagree": 0}, "mean_difference": 4.33, "mean_absolute_difference_as_percent_of_the_mean_size": 3.5, "mean_absolute_difference_in_changes_between_members_as_percent_of_their_mean_size": 1.5}}}]}